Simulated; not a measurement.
{"material": "amorphous SiO₂/largely crystalline HfO₂ with an oxide layer of Al, at 3.6×10¹⁴ cations/cm²", "family": "thinner and thicker dipole layers between amorphous silica and largely crystalline hafnia", "design": {"dopant": "Al", "codopant": null, "share": 50, "cations": 4}, "added_cations_1e14_per_cm2": {"Al": 3.63}, "method": "Learned potentials made this structure. NEP89 quenched the two films, and PET-MAD relaxed them, and then, with every mass set to 25 u, melted the middle of the stack at 5000 K, held it at 3200 K for 4.5 ps, cooled it to 1400 K in 9 ps and then to 100 K, and relaxed it. r²SCAN at 500 eV (PAW, Γ point, dipole correction) then relaxed it for up to 12 steps, towards 0.12 eV/Å. Atoms tagged 0 stayed where the potentials put them, and those tagged 2 moved as one body. The undoped stacks' and crystalline oxides' values were calculated beforehand in the DFT code, with the same PAW files. A threshold shift is the vacuum step of a blank, which is the same stack with a layer of HfO₂, less this stack's. The blank's layer has as many cations as this one. What HSE06 adds to the blank is taken from a blank with eight. No cell was tested for whether bonds still join the silica to the hafnia.", "check_against_measurements": "At this dose the method failed its check. With La, Al and Y, mean shifts from the blank were 0.165 V off, where predicting no shift gives 0.166, though the three came out in the measured order. From the stack with no layer, which wasn't the check's zero, they were 0.05 V off. The measured values were interpolated or scaled from other doses, and the other elements and quantities are unchecked at this one. Measured with Al alone, in other stacks: +40 mV for each 10¹⁴/cm² (Suarez-Segovia et al., IEEE Electron Device Letters), and +0.12 V for 0.56 nm of its oxide (Zheng et al., IEEE Transactions on Electron Devices, 2022).", "limits": "There is no silicon channel, gate metal or fixed charge, and the layer was put at the interface by hand. The potentials have no explicit long-range electrostatics. PET-MAD's energies favour large dipoles more than r²SCAN's do, so it probably exaggerates differences between layers. The slab's free faces can set its gap. The melt's height is fixed by an assumed volume for each oxide, which the added thickness mostly repeats.", "note": "This is one small glass. Its step scatters from glass to glass by 0.6 to 1.2 V, depending on the layer, so only the mean of many is a prediction. A state's shares are as the DFT code divides it among the atoms, and another division would give other shares.", "zero_of_the_shifts": "The blank only adds HfO₂ to HfO₂, which should shift nothing, yet its vacuum step lies 0.21 ± 0.05 V from that of the stack with no layer, for an unknown cause. So the zero of these shifts is unsure by about that much, and those from the blank were mostly more negative than the measured ones.", "threshold_shift_of_all_cells_V": {"mean": 0.254, "standard_error": 0.081, "cells": 128, "mean_from_the_stack_with_no_layer": 0.468}, "r2SCAN": {"vacuum_step_hafnia_less_silica_eV": -1.717, "slab_gap_eV": 4.001, "highest_filled_state_shares": {"Si": 0.0, "O": 0.94, "Hf": 0.05, "Al": 0.0}, "lowest_empty_state_shares": {"Si": 0.0, "O": 0.38, "Hf": 0.62, "Al": 0.0}, "threshold_shift_V": -0.256, "largest_force_left_eV_per_angstrom": 0.076, "dopants": {"Al": {"effective_coordination_number": 4.02, "oxygen_bond_angstrom": 1.793, "share_of_its_oxygens_on_Si": 0.5, "share_of_its_oxygens_on_Hf": 0.62}}, "Si_O_Si_bridges": 41, "oxygens_on_one_Si": 14, "O_O_bonds": 0}, "structure_from_the_learned_potentials": {"cell_angstrom": [10.5, 10.5, 28.0], "elements": "Si O O O O O Si Si Si O O Si O O O O Si O Si O O Si Si O O O Si O O Si O O Si Si O Si O Si O O Si Si Si O O O O O Si O O O O O O O O O Si O O O Si O Si O Si O O O Si O Hf Hf Hf O O O O O O O O O O O O Hf Hf Hf O O Hf Hf Hf O Hf Hf O Hf Hf O O O O O Hf O O O Hf Hf O Hf O O O Hf O Hf O O O O O O O O Hf O O O O O O Hf Hf Hf O Hf O O O O O Al O Al O O O Al Al O", "tags": "1110001011101001010110000001010001111000110010010101001010110110100101012222112221122111111211222121212111221111211122122111122222122121222111221111111111", "positions_angstrom": [[9.656, 5.597, 11.581], [9.012, 5.263, 10.122], [4.342, 0.236, 9.907], [1.648, 9.165, 5.852], [3.771, 7.743, 5.474], [7.476, 1.032, 6.115], [0.841, 2.525, 15.041], [8.667, 5.42, 8.528], [7.019, 5.349, 13.707], [6.044, 9.12, 14.441], [8.023, 2.63, 12.24], [5.131, 8.196, 6.261], [1.485, 2.055, 11.719], [7.151, 5.95, 8.408], [3.136, 3.356, 7.417], [5.771, 5.28, 12.654], [9.757, 3.975, 6.506], [8.557, 5.222, 12.854], [4.71, 3.02, 7.389], [5.277, 2.779, 12.337], [1.846, 4.075, 9.758], [0.182, 9.459, 6.468], [2.316, 7.725, 6.17], [6.136, 0.165, 8.137], [9.752, 8.157, 6.13], [8.655, 4.036, 7.694], [6.038, 0.501, 6.577], [2.559, 10.035, 11.501], [9.465, 2.635, 5.7], [1.716, 3.661, 11.356], [4.958, 1.707, 6.451], [1.26, 6.576, 5.751], [10.224, 6.617, 6.316], [3.916, 9.462, 10.824], [1.888, 1.428, 14.513], [6.623, 1.933, 11.997], [6.883, 6.572, 14.787], [5.891, 5.716, 7.419], [1.317, 1.88, 8.719], [0.708, 3.971, 7.223], [5.546, 1.156, 9.332], [4.533, 4.145, 12.835], [0.189, 0.71, 8.878], [9.818, 6.382, 7.887], [9.856, 2.471, 14.447], [0.458, 9.828, 8.044], [9.933, 0.17, 5.752], [6.642, 1.371, 10.477], [9.016, 1.282, 6.468], [1.37, 4.026, 15.03], [6.062, 6.858, 6.245], [0.118, 0.318, 10.405], [9.345, 1.273, 8.089], [4.539, 5.926, 8.311], [3.653, 8.016, 10.073], [2.402, 7.455, 7.78], [10.0, 7.152, 11.725], [9.585, 5.311, 5.578], [4.818, 9.304, 15.515], [3.124, 4.213, 11.987], [4.741, 8.423, 7.832], [2.319, 6.824, 15.044], [1.161, 0.397, 11.674], [5.104, 2.772, 8.934], [6.399, 9.535, 12.844], [5.697, 9.625, 5.755], [1.774, 3.389, 8.288], [0.392, 4.532, 11.872], [5.662, 4.224, 6.819], [7.3, 4.015, 14.571], [3.788, 7.325, 8.587], [5.189, 9.12, 11.859], [4.371, 4.543, 22.086], [7.871, 9.796, 22.104], [6.121, 1.879, 20.99], [7.871, 0.764, 20.712], [2.714, 7.544, 18.852], [7.787, 1.762, 16.985], [6.122, 8.501, 22.474], [4.372, 3.29, 20.501], [7.875, 8.545, 20.519], [4.875, 8.014, 16.536], [9.155, 10.27, 15.025], [6.119, 5.69, 22.519], [6.118, 0.444, 22.526], [3.686, 2.255, 16.608], [5.991, 2.278, 18.621], [2.872, 5.084, 15.7], [4.351, 8.858, 18.486], [6.153, 6.296, 16.862], [6.137, 7.335, 18.706], [4.371, 0.763, 20.704], [9.469, 5.859, 17.548], [0.732, 3.33, 18.382], [4.37, 9.797, 22.101], [0.87, 0.764, 20.705], [0.871, 4.544, 22.092], [8.101, 3.267, 18.366], [4.373, 8.542, 20.518], [8.109, 8.628, 15.118], [7.869, 4.543, 22.09], [9.741, 4.697, 19.146], [2.621, 0.447, 22.522], [4.97, 0.057, 16.572], [2.744, 9.973, 18.08], [2.264, 4.467, 17.665], [2.622, 7.133, 20.999], [9.617, 3.251, 22.465], [6.135, 9.97, 18.836], [9.645, 1.991, 18.85], [4.024, 3.283, 18.185], [1.01, 8.59, 18.266], [9.624, 8.503, 22.475], [7.89, 8.722, 18.462], [8.126, 7.403, 16.823], [9.747, 3.948, 16.923], [7.872, 6.018, 20.706], [9.62, 1.882, 20.994], [7.461, 5.047, 17.675], [9.622, 7.134, 21.0], [2.623, 5.692, 22.519], [9.689, 9.814, 18.198], [0.743, 1.829, 16.644], [9.567, 7.415, 18.955], [2.485, 2.221, 18.942], [2.622, 3.251, 22.457], [0.866, 3.291, 20.508], [9.622, 0.446, 22.526], [2.621, 1.88, 20.988], [7.87, 3.291, 20.504], [9.951, 7.865, 14.417], [9.621, 5.691, 22.52], [0.872, 6.016, 20.705], [7.473, 9.812, 16.769], [0.871, 8.542, 20.518], [9.46, 0.648, 16.712], [0.871, 9.798, 22.1], [6.122, 7.134, 20.998], [6.12, 3.249, 22.459], [2.657, 0.549, 16.157], [4.678, 5.02, 17.049], [0.522, 7.031, 16.948], [4.372, 6.016, 20.701], [2.621, 8.504, 22.472], [7.895, 8.807, 12.887], [9.803, 8.561, 12.731], [1.088, 9.432, 16.298], [8.641, 3.364, 13.65], [4.143, 4.348, 14.374], [0.304, 9.981, 12.697], [6.534, 0.613, 12.946], [6.359, 0.73, 17.542], [0.967, 7.862, 15.404], [3.422, 9.654, 14.869]]}, "structure_after_r2SCAN": {"cell_angstrom": [10.5, 10.5, 28.0], "elements": "Si O O O O O Si Si Si O O Si O O O O Si O Si O O Si Si O O O Si O O Si O O Si Si O Si O Si O O Si Si Si O O O O O Si O O O O O O O O O Si O O O Si O Si O Si O O O Si O Hf Hf Hf O O O O O O O O O O O O Hf Hf Hf O O Hf Hf Hf O Hf Hf O Hf Hf O O O O O Hf O O O Hf Hf O Hf O O O Hf O Hf O O O O O O O O Hf O O O O O O Hf Hf Hf O Hf O O O O O Al O Al O O O Al Al O", "tags": "1110001011101001010110000001010001111000110010010101001010110110100101012222112221122111111211222121212111221111211122122111122222122121222111221111111111", "positions_angstrom": [[9.634, 5.605, 11.556], [8.998, 5.243, 10.109], [4.232, 0.249, 9.803], [1.648, 9.165, 5.852], [3.771, 7.743, 5.474], [7.476, 1.032, 6.115], [0.75, 2.452, 14.928], [8.667, 5.42, 8.528], [6.953, 5.323, 13.608], [5.963, 9.091, 14.338], [7.951, 2.666, 12.126], [5.131, 8.196, 6.261], [1.434, 2.066, 11.704], [7.151, 5.95, 8.408], [3.136, 3.356, 7.417], [5.721, 5.244, 12.539], [9.757, 3.975, 6.506], [8.512, 5.22, 12.802], [4.71, 3.02, 7.389], [5.2, 2.738, 12.304], [1.818, 4.092, 9.745], [0.182, 9.459, 6.468], [2.316, 7.725, 6.17], [6.136, 0.165, 8.137], [9.752, 8.157, 6.13], [8.655, 4.036, 7.694], [6.038, 0.501, 6.577], [2.522, 10.054, 11.491], [9.465, 2.635, 5.7], [1.67, 3.664, 11.335], [4.958, 1.707, 6.451], [1.26, 6.576, 5.751], [10.224, 6.617, 6.316], [3.86, 9.495, 10.772], [1.787, 1.342, 14.402], [6.564, 1.921, 11.974], [6.772, 6.538, 14.679], [5.891, 5.716, 7.419], [1.317, 1.88, 8.719], [0.708, 3.971, 7.223], [5.493, 1.141, 9.311], [4.49, 4.126, 12.779], [0.189, 0.71, 8.878], [9.818, 6.382, 7.887], [9.769, 2.422, 14.331], [0.458, 9.828, 8.044], [9.933, 0.17, 5.752], [6.552, 1.268, 10.495], [9.016, 1.282, 6.468], [1.325, 3.937, 14.898], [6.062, 6.858, 6.245], [0.089, 0.318, 10.402], [9.345, 1.273, 8.089], [4.539, 5.926, 8.311], [3.624, 8.025, 10.064], [2.402, 7.455, 7.78], [9.967, 7.162, 11.672], [9.585, 5.311, 5.578], [4.711, 9.253, 15.383], [3.078, 4.207, 11.956], [4.741, 8.423, 7.832], [2.215, 6.77, 14.944], [1.123, 0.405, 11.678], [5.104, 2.772, 8.934], [6.367, 9.576, 12.775], [5.697, 9.625, 5.755], [1.774, 3.389, 8.288], [0.358, 4.54, 11.858], [5.662, 4.224, 6.819], [7.222, 3.983, 14.466], [3.788, 7.325, 8.587], [5.167, 9.212, 11.771], [4.215, 4.5, 21.968], [7.715, 9.752, 21.987], [5.964, 1.836, 20.872], [7.715, 0.72, 20.594], [2.575, 7.499, 18.732], [7.638, 1.736, 16.869], [5.966, 8.458, 22.356], [4.216, 3.247, 20.384], [7.718, 8.502, 20.401], [4.761, 7.97, 16.404], [9.077, 10.243, 14.964], [5.962, 5.647, 22.401], [5.961, 0.401, 22.408], [3.574, 2.21, 16.511], [5.855, 2.228, 18.521], [2.771, 5.039, 15.607], [4.225, 8.814, 18.373], [6.015, 6.25, 16.732], [5.998, 7.291, 18.583], [4.215, 0.72, 20.586], [9.32, 5.811, 17.422], [0.594, 3.293, 18.265], [4.214, 9.754, 21.983], [0.714, 0.721, 20.587], [0.714, 4.501, 21.974], [7.943, 3.236, 18.258], [4.217, 8.5, 20.4], [8.017, 8.615, 15.033], [7.713, 4.5, 21.972], [9.577, 4.636, 19.022], [2.464, 0.404, 22.404], [4.839, 0.011, 16.439], [2.626, 9.938, 17.99], [2.124, 4.425, 17.549], [2.466, 7.09, 20.881], [9.461, 3.208, 22.347], [5.988, 9.939, 18.72], [9.498, 1.948, 18.714], [3.879, 3.243, 18.082], [0.882, 8.536, 18.151], [9.468, 8.46, 22.357], [7.752, 8.679, 18.349], [7.991, 7.373, 16.708], [9.637, 3.916, 16.784], [7.715, 5.975, 20.588], [9.464, 1.838, 20.876], [7.327, 5.005, 17.539], [9.466, 7.091, 20.882], [2.466, 5.649, 22.402], [9.561, 9.762, 18.081], [0.641, 1.78, 16.53], [9.41, 7.355, 18.839], [2.332, 2.186, 18.827], [2.466, 3.208, 22.339], [0.71, 3.248, 20.39], [9.466, 0.403, 22.408], [2.465, 1.837, 20.87], [7.714, 3.248, 20.387], [9.846, 7.839, 14.336], [9.464, 5.648, 22.402], [0.716, 5.973, 20.588], [7.339, 9.787, 16.67], [0.715, 8.499, 20.4], [9.332, 0.646, 16.641], [0.715, 9.755, 21.983], [5.965, 7.091, 20.88], [5.963, 3.206, 22.341], [2.565, 0.48, 16.046], [4.541, 4.987, 16.979], [0.388, 6.988, 16.832], [4.216, 5.973, 20.583], [2.465, 8.461, 22.354], [7.845, 8.825, 12.798], [9.742, 8.572, 12.668], [1.014, 9.366, 16.199], [8.578, 3.357, 13.554], [4.124, 4.359, 14.322], [0.258, 9.979, 12.685], [6.535, 0.643, 12.987], [6.224, 0.691, 17.416], [0.871, 7.814, 15.3], [3.317, 9.589, 14.732]]}, "run_times": ["melt and quench of 2 cells with the learned potential PET-MAD, 64 runs (154 atoms): 1,910 to 7,190 s each on 4 vCPUs (AMD EPYC, Intel Xeon).", "r²SCAN relaxation, 128 runs (154 atoms): 103 to 840 s each on 16 vCPUs (AMD EPYC, Intel Xeon).", "HSE06 single point, 4 runs (154 atoms): 361 to 595 s each on 16 vCPUs (AMD EPYC)."]}